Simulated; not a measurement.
{"formula": "Ca3Tl", "space_group": "Fm-3m", "property": "relaxed structure and formation energy", "method": {"name": "r²SCAN", "program": "our DFT code", "known_error": "On alloys and other crystals with few anions or none in our tests, it missed measured formation enthalpies by 0.05 eV per atom and volumes by 1.5% on average. Its competing phases and elements may have used one too. Put on one zero, their energies agreed within 0.13 meV per atom in nine of ten, but about one magnetic run in fifty ended in another state."}, "notes": ["A learned potential took the relaxation's first steps, and DFT finished it. No distortion of lower symmetry was looked for, except any that an order of spins or orbitals brings, so the crystal may be unstable against one.", "The values with spin–orbit coupling rest on a further run, with no atom moved. All the others leave it out. In our tests on six compounds, our DFT code and VASP differed by 0.01 eV per atom on average in the coupling's effect on the formation energy.", "The hull is built from a list of measured and predicted phases of these elements, in the same method. Most of those were relaxed by a learned potential and then loosely by DFT, which in a few left the potential's cell as it was.", "Without spin–orbit coupling, which lowers free atoms of Tl, Pb, Bi and Po, the cohesive energy is too high.", "The states at the Fermi level are averaged over about 0.1 eV.", "A label such as Ca1 counts that element's sites, in the structure's order.", "The formation energy is relative to fcc Ca and hcp Tl.", "A real form can lie above another if it is made at high pressure or temperature. DFT can also misrank two forms, as r²SCAN puts rutile above anatase, and hcp Co above bcc."], "values": {"formation_energy_eV_per_atom": -0.209, "energy_above_hull_meV_per_atom": 150, "cohesive_energy_eV_per_atom": 2.29, "band_gap_eV": 0.0, "states_at_fermi_level_per_eV_per_atom": 0.79, "unenhanced_sommerfeld_coefficient_mJ_per_K2_per_mol_of_atoms": 1.86, "density_g_per_cm3": 4.13, "volume_Å3_per_atom": 32.6, "magnetic_order": "none", "list_of_orders": [{"order": "parallel spins", "energy_meV_per_magnetic_atom": -1.5}, {"order": "no moments", "energy_meV_per_magnetic_atom": 0}], "formation_energy_with_spin_orbit_eV_per_atom": -0.226, "band_gap_with_spin_orbit_eV": 0.0, "states_at_fermi_level_with_spin_orbit_per_eV_per_atom": 0.78, "dimensions_of_bonding": 3, "is_polar": false, "nearest_neighbours_Å": {"Ca–Ca": 3.49, "Ca–Tl": 3.49}, "neighbours": {"Ca1": "8 Ca at 3.49 Å and 6 Tl at 4.02 Å", "Ca2": "4 Tl at 3.49 Å and 10 Ca (4 at 3.49 and 6 at 4.02 Å)", "Tl": "14 Ca (8 at 3.49 and 6 at 4.02 Å)"}, "lowest_mixture_of_other_formulas": [{"formula": "Ca28Tl11", "space_group": "Imm2", "share_of_atoms": 0.886, "formation_energy_eV_per_atom": -0.404, "structure_is_by_analogy": true}, {"formula": "Ca", "share_of_atoms": 0.114}], "energy_above_that_mixture_meV_per_atom": 150}, "structure": {"cell": {"a": 8.05}, "sites": [["Ca", "4a", 0, 0, 0], ["Ca", "8c", 0.25, 0.25, 0.25], ["Tl", "4b", 0.5, 0.5, 0.5]], "relaxed_in": "r²SCAN", "before_relaxation": {"source": "a calculated one from the Materials Project", "space_group": "Fm-3m", "cell": {"a": 8.052}, "sites": [["Ca", "4a", 0, 0, 0], ["Ca", "8c", 0.25, 0.25, 0.25], ["Tl", "4b", 0.5, 0.5, 0.5]]}}, "notes_on_the_results": {"notes": ["Another structure of this formula, one from OQMD in space group P6_3cm, lies 136 meV per atom below the crystal. That structure has a formation energy of −0.344 eV per atom and 34.2 Å³ per atom, and is listed with 24 atoms in its primitive cell. On its own mesh of k-points, that structure's gap is zero in r²SCAN.", "The relaxed crystal is itself among the listed phases, one from the Materials Project, and the Materials Project or the COD lists a sample in its space group.", "This is the lowest state found from four collinear starts. The list's distances and energies, per Ca, are from rougher runs with fewer k-points, on the structure relaxed from parallel spins. With the two compared states relaxed and with the full k-points, none of them keeps its moments."]}, "run_times": {"relaxation_and_ground_state": ["Our DFT code, r²SCAN single point, 6 runs: from 4 s (4 atoms, 6×6×6 k-mesh, light settings) to 15 s (8 atoms, 108 k-points, spin-polarised, light settings) on 4 vCPUs (AMD EPYC), summing to 50 s.", "Our DFT code, r²SCAN relaxation, 2 runs (4 atoms, 4 steps): 8 s (7×7×7 k-mesh) and 19 s (12×12×12 k-mesh) on 4 vCPUs (AMD EPYC).", "Our DFT code, r²SCAN relaxation, 2 runs (4 atoms, 12×12×12 k-mesh, spin-polarised, 4 steps): 13 s each on 16 vCPUs (AMD EPYC).", "Our DFT code, r²SCAN single point with band energies (4 atoms, 7×7×7 k-mesh, bands at 72 k-points): 9 s on 4 vCPUs (AMD EPYC).", "Our DFT code, r²SCAN single point with density of states (4 atoms, 10×10×10 k-mesh): 7 s on 4 vCPUs (AMD EPYC).", "Our DFT code, r²SCAN+SOC single point with density of states (4 atoms, 10×10×10 k-mesh): 11 s on 16 vCPUs (AMD EPYC).", "Together these used 16 vCPU-minutes."]}}